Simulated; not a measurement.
{"formula": "Ti3Zn2Ga4", "space_group": "C2/m", "property": "electric field gradients and quadrupole couplings", "method": {"name": "r²SCAN", "program": "dft", "known_error": "In our tests on 74 crystals, 83 quadrupole couplings of various elements lay typically 10% from the measured ones, and within 25% four times in five, though small ones can be far off."}, "notes": ["The gradients are for atoms at rest. Vzz is the tensor's principal value of largest size. A coupling is the size of eQVzz/h, for the isotope's tabulated quadrupole moment Q (Stone, IAEA, INDC(NDS)-0833, 2021). A site's number counts its element's sites in the structure's order."], "caution": "Some of these results are doubtful; see the notes after them.", "structure": {"cell": {"a": 9.419, "b": 4.196, "c": 7.855, "beta": 118.34}, "sites": [["Ti", "2a", 0, 0, 0], ["Ti", "4i", 0.3349, 0, 0.3316], ["Zn", "4i", 0.3875, 0, 0.7194], ["Ga", "4i", 0.0615, 0, 0.3924], ["Ga", "4i", 0.285, 0, 0.9473]], "relaxed_in": "r²SCAN", "starting_structure": "a calculated one from the Alexandria database"}, "values": {"sites": {"Ti1": {"Vzz_1e21_V_per_m2": -5.53, "asymmetry": 0.13, "isotope": "49Ti", "quadrupole_coupling_size_MHz": 33.0, "highest_NQR_line_MHz": 7.06}, "Ti2": {"Vzz_1e21_V_per_m2": -5.49, "asymmetry": 0.05, "isotope": "49Ti", "quadrupole_coupling_size_MHz": 32.8, "highest_NQR_line_MHz": 7.03}, "Zn": {"Vzz_1e21_V_per_m2": 2.85, "asymmetry": 0.04, "isotope": "67Zn", "quadrupole_coupling_size_MHz": 8.4, "highest_NQR_line_MHz": 2.52}, "Ga1": {"Vzz_1e21_V_per_m2": 4.94, "asymmetry": 0.46, "Vzz_axis": "at 89° to its shortest bond (to Zn)", "isotope": "69Ga", "quadrupole_coupling_size_MHz": 20.4, "highest_NQR_line_MHz": 10.6}, "Ga2": {"Vzz_1e21_V_per_m2": 4.07, "asymmetry": 0.42, "Vzz_axis": "at 87° to its shortest bond (to Zn)", "isotope": "69Ga", "quadrupole_coupling_size_MHz": 16.8, "highest_NQR_line_MHz": 8.65}}}, "ground_state": {"method": "r²SCAN", "program": "dft", "energy_above_hull_meV_per_atom": 66, "magnetic_order": "none"}, "notes_on_the_results": {"notes": ["By Löwdin's projections, Ga1's p orbital along the axis of Vzz holds 0.90 electrons, and the two across it 0.99 each on average; Ga2's p orbital along the axis of Vzz holds 0.89 electrons, and the two across it 0.90 each on average. These counts move charge from anions to cations, so they compare only between sites with like neighbours, and to about 0.03 electron. In our tests an imbalance of under 0.2 electron followed the gradient poorly.", "At Ti1, Ti2 and Zn, a coarser mesh of k-points may change the gradient by up to a quarter, or by 0.04 × 10²¹ V/m² where it is small."]}, "run_times": {"this_property": ["r²SCAN single point with electric field gradients, 2 runs (9 atoms): 21 s (1,536 k-points) and 36 s (2,880 k-points) on 16 vCPUs (AMD EPYC).", "r²SCAN single point (9 atoms, 720 k-points): 19 s on 16 vCPUs (AMD EPYC).", "Together these used 20 vCPU-minutes."]}}